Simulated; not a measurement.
{"material": "ZrO2 with Ti on 6.25% of the cation sites, as a (001) film at -3% biaxial strain", "series": ["Fluorite oxides with 2 Ti on cation sites, in a cell of 32 formula units, as a (001) film at -3% strain: the host changes", "ZrO2 with 2 X on cation sites, in a cell of 32 formula units, as a (001) film at -3% strain: the element X changes", "ZrO2 with 2 Ti on cation sites, in a cell of 32 formula units, as a (001) film: the strain changes"], "method": "Plane-wave PAW DFT in our DFT code, with static nuclei, in a neutral periodic cell of 32 formula units, Zr30Ti2O64. Structures were searched with the learned potential PET-MAD, which also proposed the steps, and relaxed on r²SCAN+rVV10's forces at the k-point (¼, ¼, ¼). Values in r²SCAN, PBEsol and LDA are each relaxed again in that functional, on its own lattice, and HSE06's are single points on the r²SCAN+rVV10 structures. Energies, gaps and charges are taken on four k-points that include Γ, after a search for lower electronic states, which also tries spin in the main method, and in the others if the gap is narrow. A gap is between the last filled and the first empty level there, a defect's included. The smooth cutoff is centred at 570 eV, or 510 eV in HSE06. The film is a bulk cell with no surfaces, whose plane is held at this strain from the same composition's stress-free polar phase (positive is tensile). It can stretch and shear out of that plane. The polar phase's long axis is a, its polar and spacer layers alternate along b, and its polar axis is c. Space groups are those of the pure oxides. Each phase was tested for a plateau by relaxing its atoms further, towards 0.001 eV/Å, and then its cell if they moved, and any fall of over 0.5 meV per formula unit was kept. The cations are in one fixed quasi-random arrangement. Coordinations are Hoppe's effective ones, with their weighted bond lengths. The search for the tetragonal phase leans against forms in which Hf and Zr lose their eighth bond, and of two searches for a sevenfold phase, one that keeps it whole is preferred to one that half collapses. Each rival phase is clamped to the same plane, in the lowest of the orientations that fit it best. The polar phase has the film's named orientation, and is listed again in its own lowest one, which is the fair match for its rivals. Lattices are in the first one's axes. The orientations that are tried follow the pure phase's shape and symmetry, so with dopants or vacancies an untried one can lie lower. The other methods keep the main one's orientations, which needn't be their lowest, as the functionals differ in how far they favour a denser one. A phase that wasn't found may last in an orientation that fits less well. Two cells' levels are lined up by the mean electrostatic potential at their O atoms. There is no vibrational, surface or interface energy.", "known_errors": ["The checks against measurements give mean differences, for r²SCAN+rVV10 unless another method is named. Our marks were set beforehand. A value's is in brackets, and changes between compositions or stresses have to be within 50% of their size, with 80% going the right way.", "The polar phase's lattice constants, against measured ones of HfO2 with Ce, Y or Zr and of ZrO2: 0.6% off on 16 values (mark 1%). This met our marks.", "The HSE06 gap, against a film of Hf0.5Zr0.5O2: 6% too high on 1 value (mark 10%). This met our marks.", "The tetragonal phase's energy over the monoclinic's at 0 K, against the heats of that change in hot HfO2 and ZrO2: 28% too high on 2 values (mark 30%); the change is 98% off. This missed our marks.", "Whether the dopants with which one lab found a high remanent polarisation (Y, La, Sr, Ba, Nd, Sm and Er) favour polar over monoclinic HfO2, at 6.25%, more than those with a low one (Al, Ga, In, Mg, Co and Ni): 42 of 42 pairs go the right way. This met our marks. The order within either group wasn't tested.", "Which way HfO2's phases move with more Y, Sr, Ba, Mg or Ce, against experiment: 5 of 6 go the right way. This met our marks. The wrong one is Mg's.", "Other dopants weren't checked, nor the effects of vacancies or strain.", "VASP's r²SCAN+rVV10 differs by 6% on 23 energies (of 36 meV per formula unit on average).", "In undoped crystals, on 33 energies (of 47 meV per formula unit on average), the differences from the RPA are 6% for r²SCAN+rVV10, 33% for r²SCAN, 13% for PBEsol, 35% for LDA and 50% for HSE06.", "A doped cell's stress-free phases are searched twice, the second time harder. So a lower form may remain.", "Another quasi-random arrangement of the dopants changed 84 energies between phases by 24% on average, and 28 meV per formula unit at most."], "energy_over_the_polar_phase_meV_per_formula_unit": {"monoclinic (P2₁/c)": {"r²SCAN+rVV10": -32.7, "r²SCAN": -47.9, "PBEsol": -48.0, "LDA": -34.1, "HSE06": -55.7, "methods_agree_on_the_sign": "yes"}, "antipolar orthorhombic (Pbca)": {"r²SCAN+rVV10": -81.0, "r²SCAN": -69.2, "PBEsol": -76.6, "LDA": -85.0, "HSE06": -68.3, "methods_agree_on_the_sign": "yes"}, "tetragonal (P4₂/nmc)": {"r²SCAN+rVV10": -13.1, "r²SCAN": -9.8, "PBEsol": -12.0, "LDA": -24.9, "HSE06": -14.9, "methods_agree_on_the_sign": "yes"}, "best-oriented polar": {"r²SCAN+rVV10": -59.1, "r²SCAN": -53.1, "PBEsol": -57.3, "LDA": -62.5, "HSE06": -55.5, "methods_agree_on_the_sign": "yes"}}, "lowest_of_these": {"r²SCAN+rVV10": "antipolar", "r²SCAN": "antipolar", "PBEsol": "antipolar", "LDA": "antipolar", "HSE06": "antipolar"}, "changes": {"from": "ZrO2 with Ti on 6.25% of the cation sites, as a (001) film at 0% biaxial strain", "the monoclinic (P2₁/c) phase's energy over that of the polar phase in the film's named orientation, in meV per formula unit": {"r²SCAN+rVV10": -0.8, "r²SCAN": -5.1, "PBEsol": 1.7, "LDA": 4.7, "HSE06": -3.3, "methods_agree_on_the_sign": "no"}, "the antipolar orthorhombic (Pbca) phase's energy over that of the polar phase in the film's named orientation, in meV per formula unit": {"r²SCAN+rVV10": -72.1, "r²SCAN": -67.1, "PBEsol": -69.5, "LDA": -74.3, "HSE06": -69.1, "methods_agree_on_the_sign": "yes"}, "the tetragonal (P4₂/nmc) phase's energy over that of the polar phase in the film's named orientation, in meV per formula unit": {"r²SCAN+rVV10": -33.5, "r²SCAN": -30.5, "PBEsol": -33.8, "LDA": -41.2, "HSE06": -34.5, "methods_agree_on_the_sign": "yes"}, "the best-oriented polar phase's energy over that of the polar phase in the film's named orientation, in meV per formula unit": {"r²SCAN+rVV10": -59.1, "r²SCAN": -53.1, "PBEsol": -57.3, "LDA": -62.5, "HSE06": -55.5, "methods_agree_on_the_sign": "yes"}, "the polar phase's gap, in eV": {"r²SCAN+rVV10": 0.04, "r²SCAN": 0.03, "PBEsol": 0.03, "LDA": 0.03, "HSE06": 0.06, "methods_agree_on_the_sign": "too close to tell"}, "the polar phase's last filled and first empty levels, in eV": {"HSE06": [0.06, 0.12]}}, "phases": {"polar orthorhombic (Pca2₁)": {"search": "PET-MAD relaxed 17 starts, of which 17 kept this phase, and r²SCAN+rVV10 refined 1.", "r²SCAN+rVV10": {"a_b_c_A": [5.106, 4.889, 5.169], "angles_deg": [90.2, 90.0, 90.0], "volume_per_cation_site_A3": 32.26, "by_element": {"Ti": {"coordination": 6.3, "bond_A": 2.014, "bader_charge_e": 2.35}, "Zr": {"coordination": 6.8, "bond_A": 2.121, "bader_charge_e": 2.68}, "O": {"coordination": 3.4, "bond_A": 2.109, "bader_charge_e": -1.33}}, "mean_anion_shifts_from_fluorite_A": {"tetragonal_along_a": 0.344, "polar_along_c": 0.317, "antipolar_along_c": 0.316}, "mean_stress_in_the_plane_GPa": -14.6, "rms_shift_from_the_pure_phase_A": 0.08}, "r²SCAN": {"a_b_c_A": [5.129, 4.901, 5.178], "angles_deg": [90.2, 90.0, 90.0]}, "PBEsol": {"a_b_c_A": [5.091, 4.879, 5.16], "angles_deg": [90.3, 90.0, 90.0]}, "LDA": {"a_b_c_A": [5.045, 4.845, 5.126], "angles_deg": [90.3, 90.0, 90.0]}, "gap_eV": {"r²SCAN+rVV10": 3.46, "r²SCAN": 3.46, "PBEsol": 3.06, "LDA": 3.07, "HSE06": 4.74}}, "monoclinic (P2₁/c)": {"search": "PET-MAD relaxed 20 starts, of which 20 kept this phase, and r²SCAN+rVV10 refined 4.", "r²SCAN+rVV10": {"a_b_c_A": [5.106, 4.889, 5.387], "angles_deg": [97.4, 90.0, 90.0], "volume_per_cation_site_A3": 33.34, "by_element": {"Ti": {"coordination": 5.8, "bond_A": 1.99, "bader_charge_e": 2.35}, "Zr": {"coordination": 6.6, "bond_A": 2.114, "bader_charge_e": 2.67}, "O": {"coordination": 3.3, "bond_A": 2.104, "bader_charge_e": -1.33}}, "mean_stress_in_the_plane_GPa": -13.5}, "r²SCAN": {"a_b_c_A": [5.129, 4.901, 5.423], "angles_deg": [97.6, 90.0, 90.0]}, "PBEsol": {"a_b_c_A": [5.091, 4.879, 5.399], "angles_deg": [97.9, 90.0, 90.0]}, "LDA": {"a_b_c_A": [5.045, 4.845, 5.346], "angles_deg": [97.9, 90.0, 90.0]}, "gap_eV": {"r²SCAN+rVV10": 3.59, "r²SCAN": 3.55, "PBEsol": 3.12, "LDA": 3.14, "HSE06": 4.82}, "last_filled_and_first_empty_levels'_shifts_from_the_polar_phase_eV": {"HSE06": [-0.12, -0.04]}}, "antipolar orthorhombic (Pbca)": {"search": "PET-MAD relaxed 17 starts, of which 17 kept this phase, and r²SCAN+rVV10 refined 1.", "r²SCAN+rVV10": {"a_b_c_A": [5.106, 4.889, 5.281], "volume_per_cation_site_A3": 32.96, "by_element": {"Ti": {"coordination": 6.4, "bond_A": 2.039, "bader_charge_e": 2.35}, "Zr": {"coordination": 6.8, "bond_A": 2.141, "bader_charge_e": 2.69}, "O": {"coordination": 3.4, "bond_A": 2.13, "bader_charge_e": -1.33}}, "mean_stress_in_the_plane_GPa": -2.9}, "r²SCAN": {"a_b_c_A": [5.129, 4.901, 5.287], "angles_deg": [90.0, 89.9, 90.0]}, "PBEsol": {"a_b_c_A": [5.091, 4.879, 5.271]}, "LDA": {"a_b_c_A": [5.045, 4.845, 5.235]}, "gap_eV": {"r²SCAN+rVV10": 3.44, "r²SCAN": 3.42, "PBEsol": 3.06, "LDA": 3.09, "HSE06": 4.7}, "last_filled_and_first_empty_levels'_shifts_from_the_polar_phase_eV": {"HSE06": [-0.19, -0.23]}}, "tetragonal (P4₂/nmc)": {"search": "PET-MAD relaxed 17 starts, of which 17 kept this phase, and r²SCAN+rVV10 refined 1.", "r²SCAN+rVV10": {"a_b_c_A": [5.106, 4.889, 5.268], "angles_deg": [89.2, 89.7, 90.0], "volume_per_cation_site_A3": 32.87, "by_element": {"Ti": {"coordination": 4.3, "bond_A": 1.883, "bader_charge_e": 2.33}, "Zr": {"coordination": 6.4, "bond_A": 2.127, "bader_charge_e": 2.69}, "O": {"coordination": 3.1, "bond_A": 2.108, "bader_charge_e": -1.33}}, "mean_stress_in_the_plane_GPa": -8.7, "rms_shift_from_the_pure_phase_A": 0.14, "share_of_Hf_and_Zr_with_eight_bonds_of_those_that_vacancies_allow": 0.93}, "r²SCAN": {"a_b_c_A": [5.129, 4.901, 5.293], "angles_deg": [88.7, 89.6, 90.0]}, "PBEsol": {"a_b_c_A": [5.091, 4.879, 5.246], "angles_deg": [89.1, 89.7, 90.0]}, "LDA": {"a_b_c_A": [5.045, 4.845, 5.166], "angles_deg": [89.7, 89.9, 90.0]}, "gap_eV": {"r²SCAN+rVV10": 3.88, "r²SCAN": 3.91, "PBEsol": 3.44, "LDA": 3.34, "HSE06": 5.16}, "last_filled_and_first_empty_levels'_shifts_from_the_polar_phase_eV": {"HSE06": [-0.14, 0.28]}}, "best-oriented polar": {"search": "PET-MAD relaxed 18 starts, of which 18 kept this phase, and r²SCAN+rVV10 refined 2.", "r²SCAN+rVV10": {"a_b_c_A": [5.106, 4.889, 5.313], "volume_per_cation_site_A3": 33.16, "by_element": {"Ti": {"coordination": 5.9, "bond_A": 2.009, "bader_charge_e": 2.35}, "Zr": {"coordination": 6.7, "bond_A": 2.136, "bader_charge_e": 2.69}, "O": {"coordination": 3.3, "bond_A": 2.124, "bader_charge_e": -1.33}}, "mean_stress_in_the_plane_GPa": -4.3}, "r²SCAN": {"a_b_c_A": [5.129, 4.901, 5.334]}, "PBEsol": {"a_b_c_A": [5.091, 4.879, 5.3]}, "LDA": {"a_b_c_A": [5.045, 4.845, 5.255]}, "gap_eV": {"r²SCAN+rVV10": 3.49, "r²SCAN": 3.49, "PBEsol": 3.1, "LDA": 3.11, "HSE06": 4.76}, "last_filled_and_first_empty_levels'_shifts_from_the_polar_phase_eV": {"HSE06": [-0.11, -0.09]}}, "non-polar orthorhombic (Pbcn)": {"not_found": "It wasn't found without stress, so it wasn't tried as a film."}}, "r²SCAN+rVV10_structure_of_the_polar_phase": {"cell_A": [[10.213, 0.0, 0.0], [0.0, 9.778, 0.0], [-0.001, -0.045, 10.338]], "fractional_positions": {"Ti": "0.0182 0.0080 0.9994; 0.2317 0.5077 0.2497", "Zr": "0.0168 0.0101 0.4996; 0.9855 0.2390 0.2481; 0.9842 0.2390 0.7511; 0.0180 0.5111 0.0024; 0.0175 0.5089 0.4972; 0.9876 0.7409 0.2505; 0.9842 0.7409 0.7494; 0.2319 0.0109 0.2473; 0.2325 0.0091 0.7524; 0.2628 0.2407 0.0001; 0.2655 0.2411 0.4999; 0.2330 0.5110 0.7493; 0.2654 0.7409 0.0022; 0.2652 0.7370 0.4965; 0.5151 0.0120 0.0017; 0.5152 0.0093 0.4999; 0.4839 0.2428 0.2528; 0.4834 0.2405 0.7502; 0.5157 0.5105 0.0001; 0.5159 0.5102 0.4990; 0.4816 0.7368 0.2491; 0.4832 0.7400 0.7497; 0.7343 0.0097 0.2485; 0.7340 0.0110 0.7506; 0.7693 0.2374 0.9990; 0.7662 0.2394 0.4999; 0.7351 0.5104 0.2495; 0.7344 0.5107 0.7520; 0.7666 0.7438 0.0028; 0.7662 0.7393 0.5001", "O": "0.1285 0.1482 0.1238; 0.1202 0.1475 0.3748; 0.1306 0.1476 0.6263; 0.1152 0.1441 0.8795; 0.0689 0.4170 0.1904; 0.1896 0.4145 0.4287; 0.0640 0.4128 0.6821; 0.1857 0.4135 0.9318; 0.1357 0.6429 0.1296; 0.1222 0.6442 0.3722; 0.1290 0.6488 0.6244; 0.1190 0.6511 0.8773; 0.0617 0.9140 0.1763; 0.1852 0.9110 0.4298; 0.0627 0.9141 0.6841; 0.1813 0.9186 0.9425; 0.3790 0.1092 0.1268; 0.3690 0.1007 0.3752; 0.3790 0.1006 0.6262; 0.3681 0.1032 0.8766; 0.3098 0.3479 0.1933; 0.4400 0.3320 0.4409; 0.3127 0.3363 0.6861; 0.4359 0.3355 0.9382; 0.3768 0.5994 0.1260; 0.3659 0.5952 0.3689; 0.3790 0.6012 0.6230; 0.3695 0.6024 0.8749; 0.3143 0.8381 0.1840; 0.4370 0.8316 0.4364; 0.3111 0.8348 0.6864; 0.4342 0.8382 0.9350; 0.6312 0.1494 0.1256; 0.6200 0.1477 0.3745; 0.6292 0.1484 0.6249; 0.6200 0.1487 0.8753; 0.5635 0.4150 0.1867; 0.6880 0.4140 0.4349; 0.5628 0.4155 0.6870; 0.6877 0.4144 0.9369; 0.6301 0.6485 0.1247; 0.6198 0.6477 0.3745; 0.6299 0.6479 0.6250; 0.6199 0.6500 0.8760; 0.5617 0.9141 0.1854; 0.6877 0.9147 0.4371; 0.5625 0.9144 0.6861; 0.6859 0.9156 0.9370; 0.8852 0.0964 0.1193; 0.8710 0.1010 0.3730; 0.8796 0.1011 0.6245; 0.8733 0.0994 0.8762; 0.8162 0.3349 0.1843; 0.9379 0.3337 0.4359; 0.8124 0.3347 0.6876; 0.9370 0.3391 0.9343; 0.8823 0.6030 0.1261; 0.8709 0.6010 0.3752; 0.8805 0.6008 0.6256; 0.8710 0.6086 0.8778; 0.8116 0.8325 0.1910; 0.9386 0.8340 0.4370; 0.8126 0.8349 0.6884; 0.9393 0.8494 0.9422"}}, "run_times": ["one phase's search with PET-MAD, and its r²SCAN+rVV10 relaxations in our DFT code, 5 runs (96 atoms): 165 to 305 s each on 4 vCPUs (AMD EPYC).", "one phase's search with PET-MAD, and its r²SCAN+rVV10 relaxations in our DFT code, 5 runs (96 atoms): 132 to 259 s each on 8 vCPUs (AMD EPYC).", "tighter r²SCAN+rVV10 relaxations of the phases in our DFT code, 6 runs (96 atoms): 93 to 280 s each on 8 vCPUs (Intel Xeon).", "one phase's r²SCAN+rVV10 relaxations in our DFT code as a clamped film, with starts and steps from PET-MAD, 5 runs (96 atoms): 224 to 582 s each on 8 vCPUs (AMD EPYC, Intel Xeon).", "r²SCAN+rVV10 single points in our DFT code, with a search for lower electronic states and Bader charges (96 atoms): 2,060 s on 8 vCPUs (Intel Xeon).", "the phases, bands and saddle relaxed again in r²SCAN, in our DFT code, with steps from PET-MAD (96 atoms): 1,772 s on 8 vCPUs (Intel Xeon).", "tighter r²SCAN relaxations of the phases in our DFT code (96 atoms): 626 s on 8 vCPUs (Intel Xeon).", "r²SCAN single points in our DFT code, with a search for lower electronic states (96 atoms): 940 s on 8 vCPUs (AMD EPYC).", "the phases, bands and saddle relaxed again in PBEsol, in our DFT code, with steps from PET-MAD (96 atoms): 2,002 s on 8 vCPUs (Intel Xeon).", "tighter PBEsol relaxations of the phases in our DFT code (96 atoms): 161 s on 8 vCPUs (Intel Xeon).", "PBEsol single points in our DFT code, with a search for lower electronic states (96 atoms): 274 s on 8 vCPUs (Intel Xeon).", "the phases, bands and saddle relaxed again in LDA, in our DFT code, with steps from PET-MAD (96 atoms): 1,452 s on 8 vCPUs (Intel Xeon).", "tighter LDA relaxations of the phases in our DFT code (96 atoms): 261 s on 8 vCPUs (Intel Xeon).", "LDA single points in our DFT code, with a search for lower electronic states (96 atoms): 391 s on 8 vCPUs (Intel Xeon).", "HSE06 single points in our DFT code, with a search for lower electronic states (96 atoms): 1,894 s on 16 vCPUs (AMD EPYC)."]}